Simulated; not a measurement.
{"formula": "Ni12SnSb3", "space_group": "P4/mmm", "property": "optical response and colour of a metal", "method": {"name": "r²SCAN", "program": "dft", "known_error": "In our tests on 21 metals, its reflectance near 633 nm missed the measured one by 4 percentage points in the median, but by 19 to 28 in copper, TiN and AuAl₂, and in an earlier test by 38 in VN."}, "notes": ["The spectrum is that of independent particles, without local fields or spin–orbit coupling. The free electrons' damping isn't calculated, but taken as 0.1 eV. The transitions between bands are smeared by 0.1 eV, and their lifetimes, which would smooth peaks and dips, are left out.", "A reflectance is a flat surface's at normal incidence, and the colour is that of its mirror reflection in daylight. They and ε are means over polarisations. The film is free-standing and has that mean ε, and the sunlight is AM1.5G. The sphere is far smaller than the wavelength, and a value for a range is a mean over photon energy.", "The lowest plasmon is taken as the first energy at which ε₁ rises through zero with an ε₂ under 2, or under 5 if that zero is sharp. The strongest peak of energy loss can lie far higher. Over 8 eV ε₁ often grazes zero, so the plasmon can be many eV wide, and another zero could have counted. Its energy hasn't been tested against measurement."], "values": {"unscreened_plasma_energy_of_free_electrons_eV": 3.37, "least_unscreened_plasma_energy_over_polarisations_eV": 3.03, "polarisation_of_plasmon_and_onset": "across c", "lowest_plasmon_eV": 16.7, "interband_onset_eV": null, "reflectance_percent": {"450 nm": 46, "550 nm": 58, "633 nm": 66, "650 nm": 66}, "permittivity_at_633_nm": {"ε1": -11, "ε2": 19}, "interband_ε2": {"0.5 eV": 21, "0.75 eV": 24, "1 eV": 50, "1.25 eV": 55, "1.5 eV": 43, "2 eV": 18, "3 eV": 8.7, "5 eV": 8.9}, "plasmonic_quality_−ε1/ε2_at_633_nm": 0.55, "colour_CIELAB": {"L*": 81, "a*": 1, "b*": 12, "C*": 12}, "sunlight_absorbed_by_an_opaque_piece_percent": 39, "daylight_through_a_10_nm_film_percent": 28, "width_of_hyperbolic_range_eV": 0.0, "absorption_of_a_small_sphere_in_water_um2_per_um3": {"400 to 700 nm": 21, "700 to 1350 nm": 3.1}, "mean_interband_ε2_from_800_to_2500_nm": 40}, "structure": {"cell": {"a": 3.69, "c": 14.761}, "sites": [["Ni", "1a", 0, 0, 0], ["Ni", "1b", 0, 0, 0.5], ["Ni", "2g", 0, 0, 0.2513], ["Ni", "4i", 0, 0.5, 0.126], ["Ni", "4i", 0, 0.5, 0.3751], ["Sn", "1c", 0.5, 0.5, 0], ["Sb", "1d", 0.5, 0.5, 0.5], ["Sb", "2h", 0.5, 0.5, 0.2493]], "relaxed_in": "r²SCAN", "starting_structure": "a calculated one from the Alexandria database"}, "ground_state": {"method": "r²SCAN", "program": "dft", "energy_above_hull_meV_per_atom": 27, "magnetic_order": "none"}, "notes_on_the_results": {"notes": ["The free electrons' plasma energy is 3.37 eV (3.5 across c and 3.0 along c). The plasmon is given for light polarised across c, where the crystal conducts best. That polarisation's ε₁ first rises through zero at 0.59 eV, but with an ε₂ of 28 that is too damped to count as a plasmon. The lowest zero that is sharp, or has little loss, is the plasmon at 16.70 eV.", "Up to 8 eV, the mean ε₂ of the transitions between bands has local peaks of 54 at 1.2 eV and 12 at 3.8 eV. For light polarised across c, the ε₂ of the transitions between bands is already over 1 at 0.3 eV, the lowest energy that is looked at, so no onset is given. A clear window, in which it stays under 1 just above the plasmon, is looked for only where the plasmon lies under 5 eV.", "Between 0.5 and 5 eV, a small sphere of it in water absorbs with its most prominent peak at 3.00 eV, where its cross-section for each volume is 32 μm² per μm³ and ε is −0.40 + 8.8i for the polarisation that absorbs most. By 5 eV that cross-section has risen further, to 46. The sphere's plasmon needs ε₁ near −3.5 and a small ε₂.", "From 5.57 eV to 5.64 eV, ε₁ is negative for one polarisation and positive for another. But to count as hyperbolic it has to be larger in size than ε₂ in both, and no such range is 0.05 eV wide. Within that stretch it comes nearest at 5.58 eV, where ε is −0.12 + 9.6i across c and 0.10 + 8.8i along c."]}, "run_times": {"this_property": ["r²SCAN single point with independent-particle optics (16 atoms, 288 k-points, 266 bands, k·p interpolation between the k-points): 6.5 min on 4 vCPUs (Intel Xeon)."]}}